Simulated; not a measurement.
{"property": "binding energies and charge levels of a defect pair", "host": "β-Ga₂O₃", "formula": "Ga2O3", "space_group": "C2/m", "defect": "C on a site of O next to Zr on a site of Ga", "symbol": "C_O–Zr_Ga", "method": "The defects' values and the gaps are calculated by DFT, and not measured. The main ones are the hybrid HSE06's, with PBE0's and r²SCAN's beside them where those were obtained. The program is the DFT code, a plane-wave PAW code, at 420 eV, with one mean-value k-point in each supercell. In every functional the cell is held at r²SCAN's lattice, and the host's sites and the distances between them are r²SCAN's. At each charge r²SCAN relaxed many starts in the small cell (sites, bonds made or broken, spins and random moves), and the best of those in the main cell. HSE06 then relaxed the best few at the charges that might be stable, with further starts where a carrier might settle on one atom. PBE0, whose gap is wider, relaxed HSE06's lowest states again. Charged cells have Kumagai and Oba's correction (Phys. Rev. B 89, 195205), by our own code, with the static permittivity. Band edges are the perfect crystal's in the same functional, a hybrid's from a coarse mesh plus r²SCAN's change to a fine one, and they aren't shifted to the measured gap. As a check of the size, r²SCAN's lowest structures were relaxed again in the large cell. There is no spin–orbit coupling, dispersion term or vibrational energy. Each run's spin is collinear and fixed. Open shells with no net spin were tried only on dangling bonds in a covalent crystal, or where some moments had turned over by themselves. Holes on separate anions were mostly tried only with parallel spins, so their net spin is undecided.", "known_error": "Against 60 measured levels of pairs, most of them in Si and none a deep one in an oxide, this method's HSE06 missed by 0.09 eV on average and by at most 0.42, so close levels or spins may be in the wrong order, and 14 of the 60 came out metastable or at or beyond a band's edge. Against 18 measured binding energies HSE06 missed by 0.21 eV on average and by at most 0.74, nearly always binding too strongly. Other functionals' values weren't checked against measurements. Levels in wide-gap oxides and nitrides are probably less sure, since they move with the share of exact exchange. The large cell moved about 95% of r²SCAN's levels and bindings by 0.09 eV or less, though it tends to move a layered host's further. Searching 61 defects again, with three times the random moves, found a lower state in HSE06 for 5 of them, by 0.2 to 0.5 eV, and at 7 of 183 stable charges.", "definitions": "The two parts are nearest neighbours of their kinds of site, except where an atom has left its site and joins them, and an interstitial lies beside its partner or on an atom beside it. A binding energy is the separate parts' energy less the pair's, so it's positive where they attract. At a fixed charge the parts share it in the cheapest way that their counted states allow, which may leave a hole (h⁺) or an electron (e⁻) to the crystal. At a given Fermi level each has its own stable charge, and electrons come and go at that level. A neutral defect is the lowest of its neutral state and its charged ones with their carriers given to the crystal, at the band's edge or self-trapped. Each charge has the lowest sites, shape and spin that were found for it, so a level may join states on unlike sites. Levels are thermodynamic. Stable charges, structures and unlabelled values are HSE06's. A level at or just beyond an edge is of a localised state, and may lie inside the real gap, above all where HSE06's is too narrow. Another functional's values are for the same charges, from its own valence band, and may lie outside its own gap. They're left out where no such state was obtained in it, or its lowest isn't counted. A state isn't counted if a carrier has over 30% of its weight spread on the far half of the atoms, so shallow, hydrogen-like levels are missing, and such a donor or acceptor shows as charged across the gap. Nor is one in which the host breaks down at an extreme charge, by joining its anions with more holes than the parts bring or by further atoms leaving their sites, though most that have a milder charge's shape do count, as do most pairs with v_O at +2. Such states weren't searched in full. A state's energy is its cell's less the perfect cell's, with its electrons exchanged at the valence band's top and no reservoir for its atoms. Its nearest atoms are in Å from its middle. An atom's moment is the spin in its share of the cell, which can be a neighbour's dangling bond's. A small v is a vacancy.", "notes_with_values_in_HSE06_unless_they_name_another_method": ["Some of these results are doubtful; see the notes after them."], "band_gap_eV": {"HSE06": 4.18, "PBE0": 4.9, "r2SCAN": 3.03}, "binding_energies": {"at_fixed_charge": [{"reaction": "C_O(+4) + Zr_Ga(+1) → C_O–Zr_Ga(+5)", "binding_eV": {"HSE06": -1.71, "PBE0": -1.71, "r2SCAN": -1.6, "r2SCAN_in_the_large_cell": -1.57}}, {"reaction": "C_O(+3) + Zr_Ga(+1) → C_O–Zr_Ga(+4)", "binding_eV": {"HSE06": -1.02, "PBE0": -1.03, "r2SCAN": -1.02, "r2SCAN_in_the_large_cell": -1.02}}, {"reaction": "C_O(0) + Zr_Ga(+1) → C_O–Zr_Ga(+1)", "binding_eV": {"HSE06": -0.44, "PBE0": -0.44, "r2SCAN": -0.39, "r2SCAN_in_the_large_cell": -0.39}}, {"reaction": "C_O(-2) + Zr_Ga(+1) → C_O–Zr_Ga(-1)", "binding_eV": {"HSE06": 0.71, "PBE0": 0.71, "r2SCAN": 0.72, "r2SCAN_in_the_large_cell": 0.72}}], "by_fermi_level_in_HSE06": [{"fermi_level": "the host's own trapped hole's", "reaction": "C_O(+5) + Zr_Ga(+1) + e⁻ → C_O–Zr_Ga(+5)", "binding_eV": {"HSE06": -1.99}}, {"fermi_level": "mid-gap", "reaction": "C_O(+4) + Zr_Ga(+1) + 4 e⁻ → C_O–Zr_Ga(+1)", "binding_eV": {"HSE06": -1.26}}, {"fermi_level": "the conduction band's bottom", "reaction": "C_O(-2) + Zr_Ga(+1) → C_O–Zr_Ga(-1)", "binding_eV": {"HSE06": 0.71}}], "between_neutral_defects_in_HSE06": {"binding_eV": {"HSE06": 0.29}, "with_their_carriers_in_the_crystal": ["Zr_Ga(+1)"]}, "further_apart_in_r2SCAN": {"charge": -1, "about": "Some pairings beyond nearest neighbours, on the nearest pair's kinds of site, each relaxed once at its spin, with no search. A negative energy means that it's bound more strongly.", "pairings": [{"sites_apart_Å": 3.64, "energy_above_the_nearest_pair_eV": {"r2SCAN": -0.23}}]}}, "stable_charges_in_HSE06": [5, 4, 1, -1], "charge_transition_levels": [{"transition": "(+5/+4)", "above_valence_band_eV": {"HSE06": 1.77, "PBE0": 2.16, "r2SCAN": 0.81, "r2SCAN_in_the_large_cell": 0.88}, "below_conduction_band_in_HSE06_eV": 2.41}, {"transition": "(+4/+1)", "above_valence_band_eV": {"HSE06": 2.05, "PBE0": 2.44, "r2SCAN": 1.11, "r2SCAN_in_the_large_cell": 1.11}, "below_conduction_band_in_HSE06_eV": 2.13}, {"transition": "(+1/-1)", "above_valence_band_eV": {"HSE06": 3.25, "PBE0": 3.64, "r2SCAN": 2.37, "r2SCAN_in_the_large_cell": 2.38}, "below_conduction_band_in_HSE06_eV": 0.93}], "levels_of_metastable_charges_between": [{"transition": "(+4/+3)", "above_valence_band_eV": {"HSE06": 2.31, "r2SCAN": 1.32}, "below_conduction_band_in_HSE06_eV": 1.88}, {"transition": "(+3/+2)", "above_valence_band_eV": {"HSE06": 1.91, "r2SCAN": 0.92}, "below_conduction_band_in_HSE06_eV": 2.28}, {"transition": "(+2/+1)", "above_valence_band_eV": {"HSE06": 1.94, "r2SCAN": 1.09}, "below_conduction_band_in_HSE06_eV": 2.25}, {"transition": "(+1/0)", "above_valence_band_eV": {"HSE06": 3.46, "r2SCAN": 2.43}, "below_conduction_band_in_HSE06_eV": 0.72}, {"transition": "(0/-1)", "above_valence_band_eV": {"HSE06": 3.04, "r2SCAN": 2.3}, "below_conduction_band_in_HSE06_eV": 1.14}], "parts_alone": {"C_O": {"stable_charges_in_HSE06": [5, 4, 0, -1, -2], "charge_transition_levels": [{"transition": "(+5/+4)", "above_valence_band_eV": {"HSE06": 0.52, "PBE0": 0.91, "r2SCAN": -0.32, "r2SCAN_in_the_large_cell": -0.35}, "below_conduction_band_in_HSE06_eV": 3.66}, {"transition": "(+4/0)", "above_valence_band_eV": {"HSE06": 2.3, "PBE0": 2.68, "r2SCAN": 1.34, "r2SCAN_in_the_large_cell": 1.34}, "below_conduction_band_in_HSE06_eV": 1.89}, {"transition": "(0/-1)", "above_valence_band_eV": {"HSE06": 3.69, "PBE0": 4.07, "r2SCAN": 2.6, "r2SCAN_in_the_large_cell": 2.63}, "below_conduction_band_in_HSE06_eV": 0.49}, {"transition": "(-1/-2)", "above_valence_band_eV": {"HSE06": 3.96, "PBE0": 4.36, "r2SCAN": 3.24, "r2SCAN_in_the_large_cell": 3.24}, "below_conduction_band_in_HSE06_eV": 0.22}], "levels_of_metastable_charges_between": [{"transition": "(+4/+3)", "above_valence_band_eV": {"HSE06": 2.46, "PBE0": 2.84, "r2SCAN": 1.39, "r2SCAN_in_the_large_cell": 1.42}, "below_conduction_band_in_HSE06_eV": 1.73}, {"transition": "(+3/+2)", "above_valence_band_eV": {"HSE06": 2.19, "PBE0": 2.58, "r2SCAN": 1.23, "r2SCAN_in_the_large_cell": 1.21}, "below_conduction_band_in_HSE06_eV": 1.99}, {"transition": "(+2/+1)", "above_valence_band_eV": {"HSE06": 2.64, "PBE0": 3.03, "r2SCAN": 1.64, "r2SCAN_in_the_large_cell": 1.64}, "below_conduction_band_in_HSE06_eV": 1.54}, {"transition": "(+1/0)", "above_valence_band_eV": {"HSE06": 1.9, "PBE0": 2.29, "r2SCAN": 1.11, "r2SCAN_in_the_large_cell": 1.1}, "below_conduction_band_in_HSE06_eV": 2.28}]}, "Zr_Ga": {"stable_charges_in_HSE06": [1], "charge_transition_levels": []}}, "states": [{"method": "HSE06", "charge": 5, "stable_for_fermi_levels_eV": [0.0, 1.77], "net_spin_μB": 0, "structure": "One Zr lies on a 6-fold site of Ga, with 6 O at 1.99 to 2.29 Å. One C lies between the sites, with 2 O at 1.27 to 1.29 Å and 1 Ga at 2.08 Å. A 3-fold site of O is empty, 3.84 Å from the Zr and 1.72 Å from the C. Those two atoms are 3.09 Å apart. Of the host's other atoms, these have drawn apart: Ga–O from 1.94 to 2.80 Å and O–Ga from 1.94 to 3.00 Å.", "energy_eV": {"HSE06": -96.607}, "of_which_Kumagai_Oba_correction_eV": 3.957, "nearest_atoms": ["Zr -1.67 -0.52 1.42", "C 0.46 0.92 -0.30", "O 0.94 1.99 -0.79", "O -0.82 0.82 -0.24", "O -3.56 -0.37 0.84", "O -1.74 -1.97 2.79", "O -1.16 -1.97 0.10", "Ga 1.70 -0.29 0.86", "O -1.75 1.22 2.65", "O 0.35 -0.37 2.13", "Ga 1.64 -2.13 -2.50", "Ga 1.77 1.18 -2.73", "Ga 1.82 2.67 1.04", "O 1.80 -0.45 -3.67", "O -0.24 -1.79 -2.89"]}, {"method": "HSE06", "charge": 4, "stable_for_fermi_levels_eV": [1.77, 2.05], "net_spin_μB": 1, "structure": "One Zr lies on a 6-fold site of Ga, with 6 O at 2.00 to 2.21 Å. One C lies between the sites, with 2 O at 1.37 to 1.39 Å and 1 Ga at 2.02 Å. A 3-fold site of O is empty, 3.74 Å from the Zr and 1.48 Å from the C. Those two atoms are 3.11 Å apart. Of the host's other atoms, these have drawn apart: Ga–O from 1.94 to 2.81 Å and O–Ga from 1.94 to 2.90 Å. Its largest moments, in μB, are 0.61 on C and 0.11 on O.", "energy_eV": {"HSE06": -94.834}, "of_which_Kumagai_Oba_correction_eV": 2.589, "nearest_atoms": ["Zr -1.67 -0.45 1.43", "C 0.51 0.82 -0.40", "O -0.84 0.83 -0.17", "O 0.96 2.09 -0.72", "Ga 1.66 -0.24 0.89", "O -3.60 -0.34 0.94", "O -1.22 -1.97 0.16", "O -1.79 -1.91 2.83", "O 0.31 -0.35 2.19", "O -1.80 1.24 2.74", "Ga 1.63 1.20 -2.48", "Ga 1.58 -2.07 -2.40", "O 1.72 -0.39 -3.54", "Ga 1.71 2.68 0.97"], "next_state_found": {"method": "HSE06", "higher_by_eV": {"HSE06": 0.43}, "net_spin_μB": 1, "structure": "One C lies between the sites, with 2 O at 1.36 to 1.40 Å and 1 Ga at 2.01 Å. One Zr lies on a 6-fold site of Ga, with 5 O at 1.97 to 2.17 Å. A 3-fold site of O is empty, 1.47 Å from the C and 2.14 Å from the Zr. Those two atoms are 3.57 Å apart. Of the host's other atoms, these have drawn apart: O–Ga from 1.94 to 2.66 Å and Ga–O from 1.94 to 3.00 Å. Its largest moments, in μB, are 0.61 on C."}}, {"method": "HSE06", "charge": 3, "stable_for_fermi_levels_eV": null, "net_spin_μB": 0, "structure": "One Zr lies on a 6-fold site of Ga, with 5 O at 2.00 to 2.17 Å and 1 C at 2.31 Å. One C lies between the sites, with 1 O at 1.27 Å, 1 Ga at 2.01 Å and 1 Zr at 2.31 Å. A 3-fold site of O is empty, 2.16 Å from the Zr and 1.06 Å from the C. Those two atoms are 2.31 Å apart. Of the host's other atoms, these have drawn apart: Ga–O from 1.94 to 3.04 Å.", "energy_eV": {"HSE06": -92.528}, "of_which_Kumagai_Oba_correction_eV": 1.55}, {"method": "HSE06", "charge": 2, "stable_for_fermi_levels_eV": null, "net_spin_μB": 1, "structure": "One O lies between the sites, with 1 C at 1.36 Å and 2 Ga at 1.93 to 2.35 Å. One C lies 0.69 Å from a 3-fold site of O, with 1 O at 1.36 Å, 2 Ga at 1.99 to 2.14 Å and 1 Zr at 2.33 Å. One Zr lies on a 6-fold site of Ga, with 5 O at 2.03 to 2.20 Å and 1 C at 2.33 Å. A 3-fold site of O is empty, 1.10 Å from the O, 2.41 Å from the C and 4.58 Å from the Zr. Its largest moments, in μB, are 0.57 on C and 0.18 on O.", "energy_eV": {"HSE06": -90.62}, "of_which_Kumagai_Oba_correction_eV": 0.769}, {"method": "HSE06", "charge": 1, "stable_for_fermi_levels_eV": [2.05, 3.25], "net_spin_μB": 0, "structure": "One C lies 0.69 Å from a 3-fold site of O, with 1 O at 1.54 Å, 2 Ga at 1.96 Å and 1 Zr at 2.16 Å. One Zr lies on a 6-fold site of Ga, with 5 O at 2.02 to 2.25 Å and 1 C at 2.16 Å. Those two atoms are 2.16 Å apart.", "energy_eV": {"HSE06": -88.685}, "of_which_Kumagai_Oba_correction_eV": 0.246, "nearest_atoms": ["C -1.05 0.00 0.25", "Zr 1.05 0.00 -0.25", "O -1.38 0.00 1.75", "Ga -1.93 1.52 -0.62", "Ga -1.92 -1.52 -0.62", "O 1.34 1.68 -1.34", "O 1.34 -1.68 -1.34", "O 2.96 -0.01 0.60", "O 0.90 -1.59 1.33", "O 0.90 1.58 1.34"], "next_state_found": {"method": "HSE06", "higher_by_eV": {"HSE06": 0.67}, "net_spin_μB": 0, "structure": "One C lies 0.69 Å from a 3-fold site of O, with 1 O at 1.47 Å, 2 Ga at 1.98 to 2.13 Å and 1 Zr at 2.14 Å. One Zr lies on a 6-fold site of Ga, with 5 O at 2.06 to 2.31 Å and 1 C at 2.14 Å. Those two atoms are 2.14 Å apart. Of the host's other atoms, these have drawn apart: O–Ga from 1.94 to 3.10 Å."}}, {"method": "HSE06", "charge": 0, "stable_for_fermi_levels_eV": null, "net_spin_μB": 1, "structure": "One Zr lies on a 6-fold site of Ga, with 5 O at 2.01 to 2.22 Å and 1 C at 2.22 Å. One C lies on a 4-fold site of O, with 3 Ga at 1.91 to 2.03 Å and 1 Zr at 2.22 Å. Those two atoms are 2.22 Å apart. Its largest moments, in μB, are 0.72 on C.", "energy_eV": {"HSE06": -85.225}, "of_which_Kumagai_Oba_correction_eV": 0}, {"method": "HSE06", "charge": -1, "stable_for_fermi_levels_eV": [3.25, 4.18], "net_spin_μB": 0, "structure": "One Zr lies on a 6-fold site of Ga, with 5 O at 2.01 to 2.29 Å and 1 C at 2.10 Å. One C lies on a 4-fold site of O, with 3 Ga at 1.87 to 1.98 Å and 1 Zr at 2.10 Å. Those two atoms are 2.10 Å apart.", "energy_eV": {"HSE06": -82.182}, "of_which_Kumagai_Oba_correction_eV": 0.054, "nearest_atoms": ["Zr -0.09 -0.73 0.75", "C 0.09 0.73 -0.75", "Ga 1.47 0.68 -2.01", "Ga -1.64 0.73 -1.59", "Ga -0.02 2.22 0.55", "O -0.50 0.76 2.04", "O 1.98 -0.86 1.08", "O -2.05 -1.08 0.08", "O -0.36 -2.53 1.91", "O 0.13 -2.46 -0.74"], "next_state_found": {"method": "HSE06", "higher_by_eV": {"HSE06": 0.17}, "net_spin_μB": 0, "structure": "One C lies on a 4-fold site of O, with 3 Ga at 1.87 to 1.95 Å and 1 Zr at 2.07 Å. One Zr lies on a 6-fold site of Ga, with 5 O at 2.05 to 2.21 Å and 1 C at 2.07 Å. Those two atoms are 2.07 Å apart."}}], "search": {"charges_tried": [-3, -2, -1, 0, 1, 2, 3, 4, 5, 6, 7], "r2SCAN_relaxations_in_the_small_cell": 628, "r2SCAN_relaxations_in_the_main_cell": 59, "HSE06_relaxations": 35}, "host_crystal": {"lattice": "relaxed in r²SCAN", "primitive_cell_Å": ["0.0000 3.0389 0.0000", "-1.3883 0.0000 5.6397", "6.1273 -1.5195 0.0024"], "atoms_Å": ["Ga 0.7000 0.0000 1.6630", "Ga 4.0390 1.5195 3.9792", "Ga 3.9246 0.0000 1.0480", "Ga 0.8144 1.5195 4.5941", "O 1.1667 0.0000 3.4363", "O 3.5723 1.5195 2.2059", "O 2.0360 0.0000 0.3591", "O 2.7030 1.5195 5.2830", "O 5.0319 0.0000 4.2674", "O -0.2929 1.5195 1.3748"], "static_permittivity_in_r2SCAN_xx_yy_zz": [10.2, 10.4, 12.2], "supercells": {"small": {"atoms": 80, "nearest_image_Å": 9.5}, "main": {"atoms": 170, "nearest_image_Å": 12.6, "matrix": [[-2, -2, -1], [-4, 1, 0], [1, -1, -2]], "k_point": [0.23, -0.188, -0.083]}, "large": {"atoms": 340, "nearest_image_Å": 16.3}}}, "notes_on_the_results": {"notes_with_values_in_HSE06_unless_they_name_another_method": ["C_O–Zr_Ga(+5) has rearranged so that its parts' sites are 3.65 Å apart, against 1.83 Å for the nearest such sites, so its binding and levels aren't those of a plain pair on nearest sites.", "C_O–Zr_Ga(+5) has a charge correction of 4.0 eV, so its energy is less sure.", "C_O–Zr_Ga(+5) fits a point charge poorly, so its correction may be off by 0.2 eV, by a rough estimate.", "C_O–Zr_Ga(+4) has rearranged so that its parts' sites are 3.65 Å apart, against 1.83 Å for the nearest such sites, so its binding and levels aren't those of a plain pair on nearest sites. One on neighbouring sites was 0.43 eV higher.", "C_O–Zr_Ga(+4) has a charge correction of 2.6 eV, so its energy is less sure.", "C_O–Zr_Ga(+4) fits a point charge poorly, so its correction may be off by 0.2 eV, by a rough estimate.", "C_O–Zr_Ga(+6) has a state in which atoms of the host have joined or left their sites, which isn't counted, whether the host or a guest holds the further holes. It would lie under the less positive charges for a Fermi level below 0.40 eV.", "C_O–Zr_Ga(+7) has a state in which atoms of the host have joined or left their sites, which isn't counted, whether the host or a guest holds the further holes. It would lie under the less positive charges for a Fermi level below 1.49 eV.", "C_O(+5) has a charge correction of 3.4 eV, so its energy is less sure.", "C_O(+5) fits a point charge poorly, so its correction may be off by 0.2 eV, by a rough estimate.", "C_O(+6) has a state in which atoms of the host have joined or left their sites, which isn't counted, whether the host or a guest holds the further holes. It would lie under the less positive charges for a Fermi level below 1.61 eV.", "In HSE06 the host traps a hole by itself, 0.24 eV from the band's edge, so a further one that a defect holds no more than 0.05 eV deeper isn't counted."]}, "run_times": ["search of many r²SCAN relaxations, four at a time, in the small cell, 15 runs (80 atoms): 799 to 1,902 s each on 16 vCPUs (AMD EPYC, Intel Xeon).", "r²SCAN relaxation, in the main cell, 61 runs: 52 to 524 s each on 8 vCPUs (AMD EPYC, Intel Xeon).", "HSE06 band edges, in the primitive cell (10 atoms): 16 s on 32 vCPUs (AMD EPYC).", "r²SCAN band edges, in the primitive cell, 2 runs (10 atoms): 4 to 44 s each on 32 vCPUs (AMD EPYC).", "HSE06 relaxation, in the main cell, 36 runs: 7 to 20 s each on one H100.", "r²SCAN relaxation, in the large cell: 58 s on 32 vCPUs (AMD EPYC).", "r²SCAN relaxation, in the large cell, 4 runs: 7 to 12 s each on one H100.", "PBE0 relaxation, in the main cell, 5 runs: 6 to 9 s each on one H100.", "PBE0 band edges, in the primitive cell (10 atoms): 13 s on 32 vCPUs (AMD EPYC)."]}